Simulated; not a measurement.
{"series": "Core levels after adsorption of Mo(C6H6)2 on the close-packed faces of bare metals", "what_changes": "the metal", "about": "These values are gathered from the members' own records, and the series may have further members that aren't given here. A pair of members is compared in the methods that have both. The methods disagree on it if two put it in opposite orders, each by more than any stated margin, and it's otherwise too close to tell if one is within that margin. Signs are counted likewise. A percentage is null where the mean size is within the margin. Agreement between methods doesn't show that they're right.", "quantities": [{"quantity": "Mo 3d5/2 binding energy from the Fermi level, in eV", "methods_and_checks": ["Plane-wave PAW DFT in VASP 6.6.1, as the difference of total energies with and without a core hole, corrected on a surface for the hole's periodic images. Each functional takes the same structure, which r²SCAN+rVV10 in our DFT code relaxed, mostly from a learned potential's proposal. Each element's binding energies are tied to one measured line, so the functionals' agreement on their size shows little, and it's their changes between members that test them. The runs have a frozen core, and on our test molecules r²SCAN's 2p shifts of Al, Si, P and S were on average 6 to 7% larger than all-electron PySCF's, by up to 0.6 eV, and some metals' were off by as large a share or more. A small shift whose initial- and final-state parts nearly cancel can be off by a larger one. A member with unlike atoms of an element gives the sort that its note names. Unless the quantity names an element, that atom can be of another element from one member to the next, as the one that binds comes first. Outside metals each face has its own zero, its vacuum level, so a change of binding energy between faces includes that of their potentials, and spectra wouldn't show it as it stands. Members can differ in their site and coverage, and their own records have the known errors."], "members": [{"member": "bare Co(0001)", "note": "3d5/2 of Mo in Mo(C6H6)2, bonded to 8 C, and to 4 Co of the surface; its own record has a doubt; its sort is unchecked against measurements", "r²SCAN": 227.78, "RPBE": 227.77, "PBEsol": 227.79}, {"member": "bare Mo(110)", "note": "3d5/2 of Mo in Mo(C6H6)2, bonded to 6 C, and to 4 Mo of the surface; its own record has a doubt; its sort is unchecked against measurements", "r²SCAN": 227.52, "RPBE": 227.53, "PBEsol": 227.52}, {"member": "bare Ru(0001)", "note": "3d5/2 of Mo in Mo(C6H6)2, bonded to 8 C, and to 4 Ru of the surface; its own record has a doubt; its sort is unchecked against measurements", "r²SCAN": 227.96, "RPBE": 227.93, "PBEsol": 227.95}, {"member": "bare W(110)", "note": "3d5/2 of Mo in Mo(C6H6)2, bonded to 6 C, and to 4 W of the surface; its own record has a doubt; its sort is unchecked against measurements", "r²SCAN": 227.55, "RPBE": 227.55, "PBEsol": 227.54}], "agreement": {"margin": 0.1, "all methods": {"on_each_member's_sign": {"agree": 4, "disagree": 0}, "on_each_pair's_order": {"agree": 5, "disagree": 0, "too_close_to_tell": 1}}, "RPBE against r²SCAN": {"on_each_member's_sign": {"agree": 4, "disagree": 0}, "on_each_pair's_order": {"agree": 5, "disagree": 0, "too_close_to_tell": 1}, "mean_difference": -0.0075, "mean_absolute_difference_as_percent_of_the_mean_size": 0.0, "mean_absolute_difference_in_changes_between_members_as_percent_of_their_mean_size": 8.4}, "PBEsol against r²SCAN": {"on_each_member's_sign": {"agree": 4, "disagree": 0}, "on_each_pair's_order": {"agree": 5, "disagree": 0, "too_close_to_tell": 1}, "mean_difference": -0.0025, "mean_absolute_difference_as_percent_of_the_mean_size": 0.0, "mean_absolute_difference_in_changes_between_members_as_percent_of_their_mean_size": 4.5}}}, {"quantity": "shift from free Mo(C6H6)2's Mo bonded to 12 C, in eV", "methods_and_checks": ["Plane-wave PAW DFT in VASP 6.6.1, as the difference of total energies with and without a core hole, corrected on a surface for the hole's periodic images. Each functional takes the same structure, which r²SCAN+rVV10 in our DFT code relaxed, mostly from a learned potential's proposal. Each element's binding energies are tied to one measured line, so the functionals' agreement on their size shows little, and it's their changes between members that test them. The runs have a frozen core, and on our test molecules r²SCAN's 2p shifts of Al, Si, P and S were on average 6 to 7% larger than all-electron PySCF's, by up to 0.6 eV, and some metals' were off by as large a share or more. A small shift whose initial- and final-state parts nearly cancel can be off by a larger one. A member with unlike atoms of an element gives the sort that its note names. Unless the quantity names an element, that atom can be of another element from one member to the next, as the one that binds comes first. Outside metals each face has its own zero, its vacuum level, so a change of binding energy between faces includes that of their potentials, and spectra wouldn't show it as it stands. Members can differ in their site and coverage, and their own records have the known errors."], "members": [{"member": "bare Co(0001)", "note": "3d5/2 of Mo in Mo(C6H6)2, bonded to 8 C, and to 4 Co of the surface; counted from free Mo(C6H6)2's Mo bonded to 12 C; its own record has a doubt; its sort is unchecked against measurements", "r²SCAN": 0.37, "RPBE": 0.1, "PBEsol": 0.33}, {"member": "bare Mo(110)", "note": "3d5/2 of Mo in Mo(C6H6)2, bonded to 6 C, and to 4 Mo of the surface; counted from free Mo(C6H6)2's Mo bonded to 12 C; its own record has a doubt; its sort is unchecked against measurements", "r²SCAN": -0.27, "RPBE": -0.48, "PBEsol": -0.3}, {"member": "bare Ru(0001)", "note": "3d5/2 of Mo in Mo(C6H6)2, bonded to 8 C, and to 4 Ru of the surface; counted from free Mo(C6H6)2's Mo bonded to 12 C; its own record has a doubt; its sort is unchecked against measurements", "r²SCAN": 0.58, "RPBE": 0.35, "PBEsol": 0.56}, {"member": "bare W(110)", "note": "3d5/2 of Mo in Mo(C6H6)2, bonded to 6 C, and to 4 W of the surface; counted from free Mo(C6H6)2's Mo bonded to 12 C; its own record has a doubt; its sort is unchecked against measurements", "r²SCAN": 0.04, "RPBE": -0.22, "PBEsol": -0.11}], "agreement": {"margin": 0.1, "all methods": {"on_each_member's_sign": {"agree": 2, "disagree": 0, "too_close_to_tell": 2}, "on_each_pair's_order": {"agree": 6, "disagree": 0}}, "RPBE against r²SCAN": {"on_each_member's_sign": {"agree": 2, "disagree": 0, "too_close_to_tell": 2}, "on_each_pair's_order": {"agree": 6, "disagree": 0}, "mean_difference": -0.242, "mean_absolute_difference_as_percent_of_the_mean_size": 77.0, "mean_absolute_difference_in_changes_between_members_as_percent_of_their_mean_size": 7.3}, "PBEsol against r²SCAN": {"on_each_member's_sign": {"agree": 3, "disagree": 0, "too_close_to_tell": 1}, "on_each_pair's_order": {"agree": 6, "disagree": 0}, "mean_difference": -0.06, "mean_absolute_difference_as_percent_of_the_mean_size": 19.0, "mean_absolute_difference_in_changes_between_members_as_percent_of_their_mean_size": 13.9}}}, {"quantity": "C 1s binding energy from the Fermi level, in eV", "methods_and_checks": ["Plane-wave PAW DFT in VASP 6.6.1, as the difference of total energies with and without a core hole, corrected on a surface for the hole's periodic images. Each functional takes the same structure, which r²SCAN+rVV10 in our DFT code relaxed, mostly from a learned potential's proposal. Each element's binding energies are tied to one measured line, so the functionals' agreement on their size shows little, and it's their changes between members that test them. The runs have a frozen core, and on our test molecules r²SCAN's 2p shifts of Al, Si, P and S were on average 6 to 7% larger than all-electron PySCF's, by up to 0.6 eV, and some metals' were off by as large a share or more. A small shift whose initial- and final-state parts nearly cancel can be off by a larger one. A member with unlike atoms of an element gives the sort that its note names. Unless the quantity names an element, that atom can be of another element from one member to the next, as the one that binds comes first. Outside metals each face has its own zero, its vacuum level, so a change of binding energy between faces includes that of their potentials, and spectra wouldn't show it as it stands. Members can differ in their site and coverage, and their own records have the known errors."], "members": [{"member": "bare Co(0001)", "note": "1s of C in Mo(C6H6)2, bonded to H and 2 C, and to 3 Co of the surface; its own record has a doubt; its sort is unchecked against measurements", "r²SCAN": 284.6, "RPBE": 284.64, "PBEsol": 284.75}, {"member": "bare Mo(110)", "note": "1s of C in Mo(C6H6)2, bonded to H and 2 C, and to 2 Mo of the surface; its own record has a doubt; its sort is unchecked against measurements", "r²SCAN": 284.5, "RPBE": 284.55, "PBEsol": 284.68}, {"member": "bare Ru(0001)", "note": "1s of C in Mo(C6H6)2, bonded to H and 2 C, and to 2 Ru of the surface; its own record has a doubt; its sort is unchecked against measurements", "r²SCAN": 284.67, "RPBE": 284.67, "PBEsol": 284.79}, {"member": "bare W(110)", "note": "1s of C in Mo(C6H6)2, bonded to H and 2 C, and to 2 W of the surface; its own record has a doubt; its sort is unchecked against measurements", "r²SCAN": 284.66, "RPBE": 284.71, "PBEsol": 284.83}], "agreement": {"margin": 0.1, "all methods": {"on_each_member's_sign": {"agree": 4, "disagree": 0}, "on_each_pair's_order": {"agree": 2, "disagree": 0, "too_close_to_tell": 4}}, "RPBE against r²SCAN": {"on_each_member's_sign": {"agree": 4, "disagree": 0}, "on_each_pair's_order": {"agree": 2, "disagree": 0, "too_close_to_tell": 4}, "mean_difference": 0.035, "mean_absolute_difference_as_percent_of_the_mean_size": 0.0, "mean_absolute_difference_in_changes_between_members_as_percent_of_their_mean_size": null}, "PBEsol against r²SCAN": {"on_each_member's_sign": {"agree": 4, "disagree": 0}, "on_each_pair's_order": {"agree": 2, "disagree": 0, "too_close_to_tell": 4}, "mean_difference": 0.155, "mean_absolute_difference_as_percent_of_the_mean_size": 0.1, "mean_absolute_difference_in_changes_between_members_as_percent_of_their_mean_size": null}}}, {"quantity": "shift from free Mo(C6H6)2's C bonded to H, 2 C and Mo, in eV", "methods_and_checks": ["Plane-wave PAW DFT in VASP 6.6.1, as the difference of total energies with and without a core hole, corrected on a surface for the hole's periodic images. Each functional takes the same structure, which r²SCAN+rVV10 in our DFT code relaxed, mostly from a learned potential's proposal. Each element's binding energies are tied to one measured line, so the functionals' agreement on their size shows little, and it's their changes between members that test them. The runs have a frozen core, and on our test molecules r²SCAN's 2p shifts of Al, Si, P and S were on average 6 to 7% larger than all-electron PySCF's, by up to 0.6 eV, and some metals' were off by as large a share or more. A small shift whose initial- and final-state parts nearly cancel can be off by a larger one. A member with unlike atoms of an element gives the sort that its note names. Unless the quantity names an element, that atom can be of another element from one member to the next, as the one that binds comes first. Outside metals each face has its own zero, its vacuum level, so a change of binding energy between faces includes that of their potentials, and spectra wouldn't show it as it stands. Members can differ in their site and coverage, and their own records have the known errors."], "members": [{"member": "bare Co(0001)", "note": "1s of C in Mo(C6H6)2, bonded to H and 2 C, and to 3 Co of the surface; counted from free Mo(C6H6)2's C bonded to H, 2 C and Mo; its own record has a doubt; its sort is unchecked against measurements", "r²SCAN": -0.33, "RPBE": -0.46, "PBEsol": -0.22}, {"member": "bare Mo(110)", "note": "1s of C in Mo(C6H6)2, bonded to H and 2 C, and to 2 Mo of the surface; counted from free Mo(C6H6)2's C bonded to H, 2 C and Mo; its own record has a doubt; its sort is unchecked against measurements", "r²SCAN": -0.81, "RPBE": -0.89, "PBEsol": -0.66}, {"member": "bare Ru(0001)", "note": "1s of C in Mo(C6H6)2, bonded to H and 2 C, and to 2 Ru of the surface; counted from free Mo(C6H6)2's C bonded to H, 2 C and Mo; its own record has a doubt; its sort is unchecked against measurements", "r²SCAN": -0.23, "RPBE": -0.35, "PBEsol": -0.11}, {"member": "bare W(110)", "note": "1s of C in Mo(C6H6)2, bonded to H and 2 C, and to 2 W of the surface; counted from free Mo(C6H6)2's C bonded to H, 2 C and Mo; its own record has a doubt; its sort is unchecked against measurements", "r²SCAN": -0.38, "RPBE": -0.49, "PBEsol": -0.33}], "agreement": {"margin": 0.1, "all methods": {"on_each_member's_sign": {"agree": 4, "disagree": 0}, "on_each_pair's_order": {"agree": 4, "disagree": 0, "too_close_to_tell": 2}}, "RPBE against r²SCAN": {"on_each_member's_sign": {"agree": 4, "disagree": 0}, "on_each_pair's_order": {"agree": 4, "disagree": 0, "too_close_to_tell": 2}, "mean_difference": -0.11, "mean_absolute_difference_as_percent_of_the_mean_size": 25.1, "mean_absolute_difference_in_changes_between_members_as_percent_of_their_mean_size": 8.9}, "PBEsol against r²SCAN": {"on_each_member's_sign": {"agree": 4, "disagree": 0}, "on_each_pair's_order": {"agree": 4, "disagree": 0, "too_close_to_tell": 2}, "mean_difference": 0.108, "mean_absolute_difference_as_percent_of_the_mean_size": 24.6, "mean_absolute_difference_in_changes_between_members_as_percent_of_their_mean_size": 17.3}}}, {"quantity": "shift from the substrate's own line, of a surface atom that the species has changed, in eV", "methods_and_checks": ["Plane-wave PAW DFT in VASP 6.6.1, as the difference of total energies with and without a core hole, corrected on a surface for the hole's periodic images. Each functional takes the same structure, which r²SCAN+rVV10 in our DFT code relaxed, mostly from a learned potential's proposal. Each element's binding energies are tied to one measured line, so the functionals' agreement on their size shows little, and it's their changes between members that test them. The runs have a frozen core, and on our test molecules r²SCAN's 2p shifts of Al, Si, P and S were on average 6 to 7% larger than all-electron PySCF's, by up to 0.6 eV, and some metals' were off by as large a share or more. A small shift whose initial- and final-state parts nearly cancel can be off by a larger one. A member with unlike atoms of an element gives the sort that its note names. Unless the quantity names an element, that atom can be of another element from one member to the next, as the one that binds comes first. Outside metals each face has its own zero, its vacuum level, so a change of binding energy between faces includes that of their potentials, and spectra wouldn't show it as it stands. Members can differ in their site and coverage, and their own records have the known errors."], "members": [{"member": "bare Co(0001)", "note": "2p3/2 of surface Co bonded to 9 Co, and to 3 C of the species; its own record has a doubt; its sort is unchecked against measurements", "r²SCAN": 0.04, "RPBE": -0.01, "PBEsol": -0.02}, {"member": "bare Mo(110)", "note": "3d5/2 of surface Mo bonded to 10 Mo, and to 2 C of the species; its own record has a doubt; its sort is unchecked against measurements", "r²SCAN": -0.24, "RPBE": -0.24, "PBEsol": -0.25}, {"member": "bare Ru(0001)", "note": "3d5/2 of surface Ru bonded to 9 Ru, and to C of the species; its own record has a doubt; its sort is unchecked against measurements", "r²SCAN": -0.32, "RPBE": -0.31, "PBEsol": -0.28}, {"member": "bare W(110)", "note": "4f7/2 of surface W bonded to 10 W, and to 2 C of the species; its own record has a doubt; its sort is unchecked against measurements", "r²SCAN": -0.28, "RPBE": -0.26, "PBEsol": -0.27}], "agreement": {"margin": 0.1, "all methods": {"on_each_member's_sign": {"agree": 3, "disagree": 0, "too_close_to_tell": 1}, "on_each_pair's_order": {"agree": 3, "disagree": 0, "too_close_to_tell": 3}}, "RPBE against r²SCAN": {"on_each_member's_sign": {"agree": 3, "disagree": 0, "too_close_to_tell": 1}, "on_each_pair's_order": {"agree": 3, "disagree": 0, "too_close_to_tell": 3}, "mean_difference": -0.005, "mean_absolute_difference_as_percent_of_the_mean_size": 9.1, "mean_absolute_difference_in_changes_between_members_as_percent_of_their_mean_size": 19.6}, "PBEsol against r²SCAN": {"on_each_member's_sign": {"agree": 3, "disagree": 0, "too_close_to_tell": 1}, "on_each_pair's_order": {"agree": 3, "disagree": 0, "too_close_to_tell": 3}, "mean_difference": -0.005, "mean_absolute_difference_as_percent_of_the_mean_size": 13.6, "mean_absolute_difference_in_changes_between_members_as_percent_of_their_mean_size": 28.6}}}]}